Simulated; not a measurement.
{"formula": "KCoO2", "space_group": "I-42d", "property": "electric field gradients and quadrupole couplings", "method": {"name": "r²SCAN+U (U = 2.3 eV on Co)", "program": "dft", "known_error": "In our tests on 74 crystals, none a known magnet or with a U, 83 quadrupole couplings lay typically 10% from the measured ones, but small ones can be far off, and in four salts with nearly degenerate d orbitals Fe's Mössbauer splittings were mostly 1.6 to 3 times too large."}, "notes": ["The gradients are for atoms at rest. Vzz is the tensor's principal value of largest size. A coupling is the size of eQVzz/h, for the isotope's tabulated quadrupole moment Q (Stone, IAEA, INDC(NDS)-0833, 2021).", "The gradients are those of the magnetic state, whose order, uneven filling of the orbitals or slight distortion can give a site a gradient or an asymmetry that the structure's symmetry forbids. Where it makes a site's atoms differ, the largest is given. An NQR line leaves out the hyperfine field of that order, which would split it.", "The remaining notes are on the crystal's structure and ground state.", "In our tests on oxides, the gap in r²SCAN with a U missed measured ones by 0.5 eV on average, and was about as often too wide as too narrow.", "r²SCAN+U can choose the wrong magnetic order, or give one to a crystal that really has none."], "caution": "The crystal's structure or ground state is in some doubt; see the notes after the results.", "values": {"sites": {"K": {"Vzz_1e21_V_per_m2": 1.31, "asymmetry": 0.0, "isotope": "39K", "quadrupole_coupling_size_MHz": 1.91, "highest_NQR_line_MHz": 0.953}, "Co": {"Vzz_1e21_V_per_m2": -13.3, "asymmetry": 0.0, "Vzz_axis": "along c", "isotope": "59Co", "quadrupole_coupling_size_MHz": 135, "highest_NQR_line_MHz": 29.0}, "O": {"Vzz_1e21_V_per_m2": 6.1, "asymmetry": 0.57, "isotope": "17O", "quadrupole_coupling_size_MHz": 3.77, "highest_NQR_line_MHz": 1.07}}}, "structure": {"cell": {"a": 5.784, "c": 7.062}, "sites": [["K", "4a", 0, 0, 0], ["Co", "4b", 0, 0, 0.5], ["O", "8d", 0.3716, 0.25, 0.125]], "relaxed_in": "r²SCAN+U (U = 2.3 eV on Co)", "starting_structure": "a calculated one from the Open Quantum Materials Database"}, "ground_state": {"method": "r²SCAN+U", "program": "dft", "energy_above_hull_meV_per_atom": 18, "magnetic_order": "antiferromagnetic"}, "notes_on_the_results": {"notes": ["By Löwdin's projections, Co's d orbitals hold 6.98 electrons, and dxy + dx²−y² − (dxz + dyz)/2 − dz² is −0.60, with z along the axis of Vzz. These counts move charge from anions to cations, so they compare only between sites with like neighbours, and to about 0.03 electron. A positive imbalance makes Vzz more positive, but uneven p orbitals, which aren't counted, often outweigh it.", "The remaining notes are on the crystal's structure and ground state.", "The crystal lies 18 meV per atom above another structure of this formula, a measured one (COD 1527585) in space group P4/nmm.", "The electrons with a U may settle in several states, and this is the lowest that a search found in this cell."]}, "run_times": {"this_property": ["r²SCAN+U single point with electric field gradients (8 atoms, 7×7×7 k-mesh, spin-polarised): 37 s on 4 vCPUs (AMD EPYC).", "r²SCAN+U single point (8 atoms, 7×7×7 k-mesh, spin-polarised): 38 s on 4 vCPUs (AMD EPYC).", "Together these used 5.0 vCPU-minutes."]}}